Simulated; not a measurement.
{"guest": "Sn", "face": "RuAl(100)", "about": "Sn in place of Ru, from the face inwards. That bears on whether it gathers at the face of a growing film of RuAl, or is buried in it. The face was cut from the crystal with a = 2.99 Å, with Al outermost.", "method": "Plane-wave PAW DFT in VASP 6.6.1, with its usual datasets at 450 eV. rev-vdW-DF2 made the structures, from the proposals of the learned potential PET-MAD. RPBE, BEEF-vdW and r²SCAN+rVV10 are single points on those, with all lengths scaled to each one's own lattice. The face is an ideal one, in a small cell with no other defect, and energies are electronic unless they say otherwise. The slab is Al40Ru32, 11.8 Å thick with its lowest 24 atoms held, in a cell of 0.72 nm² by 25.5 Å. Its k-mesh is 3×3 for structures and 4×4 shifted for energies, which are extrapolated from a Gaussian smearing of 0.2 eV, and have a dipole correction. The slab's runs have no spin, and each state was tested for a magnet from one start in rev-vdW-DF2. Against rev-vdW-DF2's, lengths are +1.0% in RPBE, +0.6% in BEEF-vdW, -0.4% in r²SCAN+rVV10. The guest is counted from solid α-Sn, and the atom that it replaces from solid Ru, which needn't be in equilibrium with this compound.", "search": "One Ru atom was replaced in each of 2 of its planes. At each site, PET-MAD relaxed 32 starts up to 1.5 Å off the site, and DFT the lowest one or two that stayed within 2.4 Å of it and left the other atoms on theirs. Any structure in which whole planes of the film had slid was set aside, even if lower, since these values are for the unfaulted film. The guest may be lower between the atoms, on top of the face, or where a neighbour has filled the site, none of which is sought here, and nor is any barrier.", "known_errors": ["Our check against measurements, mostly quoted ones, had only lone atoms in pure metals, with no halogen and only two on a lattice site. It added the interstitials' zero-point energies. For the deepest H's energy against the enthalpy of solution in the bulk, in 14 cases (H), rev-vdW-DF2 was off by a mean 0.11 eV (24% of their mean size), and by 21% in the changes between them, which met our mark. The first figure is 42% in RPBE, 52% in BEEF-vdW and 23% in r²SCAN+rVV10. For the face's state against the deepest, beside the enthalpy of segregation, in 15 cases (C, S, Si and H), rev-vdW-DF2 was off by a mean 0.29 eV (23% of their mean size), and by 56% in the changes between them, which missed our mark. The first figure is 25% in RPBE, 25% in BEEF-vdW and 30% in r²SCAN+rVV10. Those on a lattice site were off by 0.70 eV (50%) and 0.75 eV (79%), against measurements that we had marked beforehand as weak.", "In random samples, the differences between a case's states and tops moved by a mean 0.01 eV (1% of their mean size) and at most 0.10 eV, in 174 cases, with two more k-points each way in rev-vdW-DF2. Lone atoms' formation energies then moved by a mean 0.01 eV (1% of their mean size) and at most 0.14 eV, in 171 cases. The Bader charges' grid wasn't tested.", "Our DFT code, a second code with its own datasets, differed on the energies between states and tops by a mean 0.02 eV (1% of their mean size) and at most 0.14 eV, in 122 cases, and in r²SCAN+rVV10 by a mean 0.02 eV (1% of their mean size) and at most 0.15 eV, in 122 cases. It didn't repeat the formation energies.", "On lattice sites, a larger slab moved those differences in rev-vdW-DF2 by a mean 0.11 eV (13% of their mean size) and at most 0.53 eV, in 18 cases, and the formation energies by a mean 0.09 eV (5% of their mean size) and at most 0.59 eV, in 20 cases.", "Between the atoms, a larger slab moved those differences in rev-vdW-DF2 by a mean 0.08 eV (4% of their mean size) and at most 0.37 eV, in 9 cases, and the formation energies by a mean 0.05 eV (4% of their mean size) and at most 0.20 eV, in 9 cases.", "With three times the starts, on the same potential, 1 of 119 states and 1 of 15 tops were new or over 0.05 eV lower."], "sites": [{"site_under_the_outermost_atoms_Å": 1.3, "the_guest_lies": "in the site", "formation_energy_eV": {"rev-vdW-DF2": 2.39, "RPBE": 2.59, "BEEF-vdW": 2.61, "r²SCAN+rVV10": 2.59, "range": "0.22 eV, 9% of their mean size", "signs": "agree"}, "energy_over_that_at_4.3_Å_eV": {"rev-vdW-DF2": 1.16, "RPBE": 1.25, "BEEF-vdW": 1.27, "r²SCAN+rVV10": 1.48, "range": "0.32 eV, 25% of their mean size", "signs": "agree"}, "in_rev-vdW-DF2": {"move_off_the_site_Å": 0.14, "height_over_the_clean_face's_outermost_atoms_Å": -1.4, "nearest_neighbours_Å": {"Al": [2.74, 2.74, 2.74, 2.74, 2.84, 2.84, 2.84, 2.84], "Ru": [2.79, 2.87, 2.87, 2.87, 2.87]}, "bader_charge_e": -0.46, "largest_move_of_a_film_atom_Å": 0.35, "it_and_its_neighbours_Å": "Sn 0.00 0.00 -1.40; Al 0.00 2.29 -2.91; Al -2.29 0.00 -2.91; Al 2.29 0.00 -2.91; Al 0.00 -2.29 -2.91; Ru 0.00 0.00 -4.19; Al 2.27 0.00 0.31; Al 0.00 -2.27 0.31; Al -2.27 0.00 0.31; Al 0.00 2.27 0.31; Ru -2.02 2.02 -1.15; Ru 2.02 2.02 -1.15; Ru -2.02 -2.02 -1.15; Ru 2.02 -2.02 -1.15"}}, {"site_under_the_outermost_atoms_Å": 4.3, "the_guest_lies": "in the site", "formation_energy_eV": {"rev-vdW-DF2": 1.22, "RPBE": 1.34, "BEEF-vdW": 1.34, "r²SCAN+rVV10": 1.1, "range": "0.24 eV, 19% of their mean size", "signs": "agree"}, "in_rev-vdW-DF2": {"move_off_the_site_Å": 0.04, "height_over_the_clean_face's_outermost_atoms_Å": -4.26, "nearest_neighbours_Å": {"Al": [2.78, 2.78, 2.78, 2.78, 2.8, 2.8, 2.8, 2.8], "Ru": [2.9, 2.9, 2.9, 2.9, 2.91, 2.92]}, "bader_charge_e": -0.43, "largest_move_of_a_film_atom_Å": 0.24, "it_and_its_neighbours_Å": "Sn 0.00 0.00 -4.26; Al 0.00 2.27 -5.87; Al 2.27 0.00 -5.87; Al -2.27 0.00 -5.87; Al 0.00 -2.27 -5.87; Al -2.29 0.00 -2.65; Al 0.00 2.29 -2.65; Al 0.00 -2.29 -2.65; Al 2.29 0.00 -2.65; Ru -2.05 2.05 -4.24; Ru -2.05 -2.05 -4.24; Ru 2.05 2.05 -4.24; Ru 2.05 -2.05 -4.24; Ru 0.00 0.00 -1.35; Ru 0.00 0.00 -7.19"}}], "doubts": ["Some of these results are doubtful; see the notes after them."], "notes_on_the_results": {"doubts": ["The state at 1.3 Å isn't the lowest that was found. A structure with the guest over 2.4 Å from the site lies 0.98 eV lower, in rev-vdW-DF2 on the structures' mesh, and such structures weren't sought for themselves."]}, "run_times": ["rev-vdW-DF2 single points on a crystal at several volumes in VASP, 3 runs (2 atoms): 370 to 444 s each on 16 vCPUs (AMD EPYC).", "RPBE single points on a crystal at several volumes in VASP, 3 runs (2 atoms): 29 to 45 s each on 16 vCPUs (AMD EPYC, Intel Xeon).", "BEEF-vdW single points on a crystal at several volumes in VASP, 3 runs (2 atoms): 378 to 406 s each on 16 vCPUs (AMD EPYC, Intel Xeon).", "r²SCAN+rVV10 single points on a crystal at several volumes in VASP, 3 runs (2 atoms): 96 to 303 s each on 16 vCPUs (AMD EPYC).", "a search with the learned potential PET-MAD, 3 runs (72 atoms): 38 to 66 s each on 16 vCPUs (AMD EPYC, Intel Xeon).", "rev-vdW-DF2 relaxation of a slab in VASP, with the learned potential PET-MAD choosing the steps, 5 runs (72 atoms): 698 to 1,344 s each on 16 vCPUs (AMD EPYC, Intel Xeon).", "rev-vdW-DF2 single point on a slab in VASP, with Bader's charges by critic2, 3 runs (72 atoms): 734 to 922 s each on 16 vCPUs (AMD EPYC).", "RPBE, BEEF-vdW and r²SCAN+rVV10 single points on a slab in VASP, 3 runs (72 atoms): 2,249 to 3,252 s each on 16 vCPUs (AMD EPYC, Intel Xeon).", "rev-vdW-DF2 test for spin in VASP, 3 runs (72 atoms): 2,073 to 4,380 s each on 16 vCPUs (AMD EPYC)."]}